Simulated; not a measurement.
{"formula": "Y2Co2Cu", "space_group": "Immm", "property": "surface energy and work function", "of": {"face": "(1 0 1)", "terminations": ["Cu, with Y at 0.75 Å beneath it as cut", "Y, with 2 Co at 1.20 Å beneath it as cut"]}, "method": {"name": "r²SCAN on a slab", "program": "dft", "known_error": "In our r²SCAN tests on four faces of Fe and Ni, work functions were 0.25 to 1.0 eV too low, and Fe's mean surface energy matched measurement; other magnets' are untested."}, "notes": ["The slab was started in the crystal's magnetic order, and no other was tried at the face.", "The surface stress is rough: in our test on one face of a metal, it went from 0.8 to 1.9 N/m with the mesh and the thickness.", "The moments are sizes, for each element's outermost atoms, however deep those lie. Each is within a sphere whose radius is about 0.4 of its atom's shortest bond, so a change in that bond at the face changes the value by that alone.", "The slab's two sides differ, so its energy and stress are their means, and any pair of numbers is in the order of the terminations.", "The slab is bare and stoichiometric. A learned potential (PET-OMat) chose its cut and starting positions, from which r²SCAN relaxed it, with its middle held. A reconstruction may have been missed, and no other thickness was tried.", "The remaining notes are on the crystal's structure and ground state.", "r²SCAN puts the magnetic metals Cr, Fe and Co too low in energy beside many of their compounds, so one that has been made can seem unstable, most of all where that element is among its competing phases.", "r²SCAN can give a metal moments that are too large, or that the real one lacks, and can choose the wrong order."], "values": {"mean_surface_energy_J_per_m2": 1.54, "work_function_eV": [3.29, 2.44], "mean_tensile_surface_stress_averaged_over_directions_N_per_m": 2.2, "outer_atoms_move_out_from_slab_middle_A": [{"Cu": -0.25}, {"Y": -0.03}], "moment_within_spheres_of_topmost_atoms_μB": [{"Co": 1.48}, {"Co": 1.56}], "their_moment_within_spheres_in_the_crystal_μB": [{"Co": 1.46}, {"Co": 1.46}]}, "structure": {"cell": {"a": 4.381, "b": 4.801, "c": 8.573}, "sites": [["Y", "4i", 0, 0, 0.3078], ["Co", "4g", 0, 0.2546, 0], ["Cu", "2b", 0, 0.5, 0.5]], "relaxed_in": "r²SCAN", "starting_structure": "a calculated one from the Alexandria database", "slab": {"atoms": 40, "thickness_A": 15.6, "surface_cell": {"a": 4.8, "b": 9.63, "gamma": 90.0}}}, "ground_state": {"method": "r²SCAN", "program": "dft", "energy_above_hull_meV_per_atom": 64, "magnetic_order": "antiferromagnetic"}, "notes_on_the_results": {"notes": ["The cut breaks 17.3 Y–Co (2.98 Å), 17.3 Y–Cu (2.91 to 3.43 Å), 13.0 Y–Y (3.30 to 3.40 Å) and 8.7 Co–Cu (2.51 Å) bonds per nm², for the two new faces together.", "Another cut of this face gives 1.54 J/m²."]}, "run_times": {"this_property": ["The learned potential PET-OMat, first guess at the structure, which DFT may not use (10 atoms): 7 s on 4 vCPUs (Intel Xeon).", "The learned potential PET-OMat, screening and relaxations of candidate slabs, 3 runs (at most 96 atoms): from 45 s (1 face) to 2.6 min (13 faces) on 16 vCPUs, summing to 4.5 min.", "r²SCAN relaxation in a fixed cell (20 atoms, 72 k-points, spin-polarised, cell with vacuum, 5 steps): 3.5 min on 4 vCPUs (Intel Xeon 6975P-C).", "r²SCAN single point, 3 runs (spin-polarised): from 82 s (10 atoms, 1,248 k-points) to 14 min (20 atoms, 156 k-points, cell with vacuum) on 4 vCPUs, summing to 17 min.", "r²SCAN relaxation in a fixed cell, 4 runs (spin-polarised, cell with vacuum): from 3.4 min (40 atoms, 32 k-points, 5 steps) to 5.6 min (30 atoms, 36 k-points, 6 steps) on 16 vCPUs, summing to 17 min.", "r²SCAN single point, 5 runs (spin-polarised): from 57 s (10 atoms, 1,224 k-points) to 6.7 min (40 atoms, 72 k-points, cell with vacuum) on 16 vCPUs, summing to 19 min.", "Together these used 12 vCPU-hours.", "These runs were for 5 cuts of its faces together."]}}